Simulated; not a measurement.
{"formula": "Ti2W3", "space_group": "R-3m", "property": "magnetic moments under pressure", "method": {"name": "r²SCAN, from cells of slightly less and more volume with the shape and atoms relaxed, at 0 K", "program": "dft", "known_error": "In our tests of r²SCAN on three strongly magnetic metals, the net moment's fall with pressure was within 12% of the measured one in two of them, but three times too small in YFe₂, and in 29 crystals whose d ln m/d ln V was 1 or more, another meta-GGA found no magnetic order in half, and typically differed by a factor of two in the rest."}, "notes": ["The values leave out spin–orbit coupling."], "caution": "The crystal's structure or ground state is in some doubt; see the notes after the results.", "structure": {"cell": {"a": 4.486, "c": 13.731}, "sites": [["Ti", "6c", 0, 0, 0.203], ["W", "3a", 0, 0, 0], ["W", "6c", 0, 0, 0.4033]], "relaxed_in": "r²SCAN", "starting_structure": "a guess, made by putting other elements into another crystal's structure, and relaxing or resizing it with learned potentials"}, "values": {"log_moment_slope_with_log_volume": 11.4, "hydrostatic_bulk_modulus_GPa": 223}, "ground_state": {"method": "r²SCAN", "program": "dft", "energy_above_hull_meV_per_atom": 23, "magnetic_order": "ferromagnetic", "kind_of_order_is_decided_in_this_method": false}, "notes_on_the_results": {"notes": ["With 2% less and more volume (steps of 0.02 in ln V), and the shape and atoms relaxed, in the same magnetic order, the pressure changes by +4.64 and −4.29 GPa, which is a bulk modulus of 223 GPa. Each 1% of volume changes a by 0.32% and c by 0.36%.", "The integral of the spin density's size, which is 0.12 μB per atom, changes by −23.72% when squeezed and by +21.93% when stretched, so d ln m/d ln V is 11.41. The net moment changes by −0.112 and +0.103 μB per formula unit.", "The remaining notes are on the crystal's structure and ground state.", "The magnetic order is undecided, since the lowest states are too close to rank with confidence. DFT often gives a metal weak moments that the real one lacks, so this one's may not be real."]}, "run_times": {"this_property": ["r²SCAN relaxation in a fixed cell, 5 runs (5 atoms, 11×11×11 k-mesh, spin-polarised): from 19 s to 30 s (both of those: 3 steps) on 16 vCPUs (Intel Xeon), summing to 2.0 min."]}}